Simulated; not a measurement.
{"formula": "C11H11ClN2O3", "space_group": "P-1", "property": "relaxed structure and formation energy", "method": {"name": "r²SCAN+rVV10", "program": "dft", "known_error": "On molecular and organic crystals with hydrogen in our tests, none with a Hubbard U, it put 14 formation energies 0.1 eV per atom below their measured enthalpies, and made volumes 5% too small, on average. Its competing phases and elements may have used any of our builds. Put on one zero, their energies agreed within 0.13 meV per atom in nine of ten, but about one magnetic run in fifty ended in another state."}, "notes": ["The hull is built from a list of measured and predicted phases of these elements, in the same method. Most of those were relaxed by a learned potential and then loosely by DFT, which in a few left the potential's cell as it was.", "The formation energy leaves out zero-point energy, which matters with so much hydrogen.", "The cohesive energy is relative to free atoms, and not to free molecules.", "An organic compound can lie far above the hull and still keep, since its bonds change only over high barriers.", "The groups are judged by their atoms' distances, and leave out bonds to metals.", "A label such as C1 counts that element's sites, in the structure's order.", "The formation energy is relative to graphite, H₂ molecules, O₂ molecules, N₂ molecules and Cl₂ molecules.", "Our list of phases has no other structure of this formula, so none was compared.", "In a crystal of molecules, the gap in r²SCAN+rVV10 was typically 35 to 45% narrower than by G₀W₀ in our tests."], "caution": "Some of these results are doubtful; see the notes after them.", "structure": {"cell": {"a": 7.387, "b": 8.297, "c": 9.36, "alpha": 82.67, "beta": 75.97, "gamma": 71.91}, "sites": [["C", "2i", 0.0283, 0.1377, 0.1688], ["C", "2i", 0.0287, 0.9826, 0.7269], ["C", "2i", 0.0674, 0.6889, 0.8174], ["C", "2i", 0.181, 0.9258, 0.6063], ["C", "2i", 0.2191, 0.6355, 0.6967], ["C", "2i", 0.2406, 0.0502, 0.4951], ["C", "2i", 0.252, 0.4613, 0.3444], ["C", "2i", 0.2603, 0.2813, 0.3859], ["C", "2i", 0.2761, 0.7538, 0.5897], ["C", "2i", 0.2688, 0.3467, 0.7865], ["C", "2i", 0.2857, 0.9253, 0.0344], ["H", "2i", 0.0433, 0.883, 0.2645], ["H", "2i", 0.0186, 0.6006, 0.9016], ["H", "2i", 0.1056, 0.5448, 0.3833], ["H", "2i", 0.1164, 0.3502, 0.8008], ["H", "2i", 0.1939, 0.8486, 0.0238], ["H", "2i", 0.2963, 0.3687, 0.8908], ["H", "2i", 0.352, 0.8768, 0.1296], ["H", "2i", 0.3539, 0.495, 0.3935], ["H", "2i", 0.3626, 0.224, 0.7481], ["H", "2i", 0.3944, 0.7115, 0.4959], ["H", "2i", 0.3981, 0.9212, 0.9344], ["O", "2i", 0.1751, 0.0996, 0.0486], ["O", "2i", 0.3178, 0.4698, 0.674], ["O", "2i", 0.3872, 0.1603, 0.3009], ["N", "2i", 0.1647, 0.2231, 0.5059], ["N", "2i", 0.3734, 0.0054, 0.3742], ["Cl", "2i", 0.3237, 0.5002, 0.1499]], "relaxed_in": "r²SCAN+rVV10", "before_relaxation": {"source": "a measured one from the Crystallography Open Database", "space_group": "P-1", "cell": {"a": 7.861, "b": 8.502, "c": 9.537, "alpha": 80.72, "beta": 73.9, "gamma": 70.09}, "sites": [["C", "2i", 0.0273, 0.1346, 0.1717], ["C", "2i", 0.0298, 0.982, 0.7237], ["C", "2i", 0.0694, 0.6934, 0.8134], ["C", "2i", 0.1792, 0.9257, 0.6045], ["C", "2i", 0.2172, 0.6412, 0.6944], ["C", "2i", 0.2402, 0.0511, 0.4938], ["C", "2i", 0.2542, 0.4563, 0.3446], ["C", "2i", 0.2623, 0.2789, 0.3874], ["C", "2i", 0.271, 0.7572, 0.5881], ["C", "2i", 0.2735, 0.3532, 0.7836], ["C", "2i", 0.2766, 0.9296, 0.0331], ["H", "2i", 0.0304, 0.9039, 0.2675], ["H", "2i", 0.0335, 0.6142, 0.8841], ["H", "2i", 0.1297, 0.5283, 0.3852], ["H", "2i", 0.1447, 0.3611, 0.8003], ["H", "2i", 0.1981, 0.8658, 0.0293], ["H", "2i", 0.297, 0.3714, 0.8722], ["H", "2i", 0.3335, 0.8856, 0.1141], ["H", "2i", 0.3402, 0.4823, 0.3861], ["H", "2i", 0.3507, 0.2437, 0.7535], ["H", "2i", 0.3678, 0.7223, 0.5065], ["H", "2i", 0.3717, 0.922, 0.9437], ["O", "2i", 0.1673, 0.1007, 0.0511], ["O", "2i", 0.3152, 0.4778, 0.671], ["O", "2i", 0.3892, 0.1611, 0.3056], ["N", "2i", 0.1641, 0.2229, 0.5042], ["N", "2i", 0.3733, 0.0065, 0.3778], ["Cl", "2i", 0.3102, 0.4996, 0.1539]]}}, "values": {"formation_energy_eV_per_atom": -0.181, "energy_above_hull_meV_per_atom": 345, "cohesive_energy_eV_per_atom": 4.82, "band_gap_eV": 2.98, "gap_is_direct": false, "least_direct_gap_eV": 3.01, "density_g_per_cm3": 1.6, "volume_Å3_per_atom": 9.43, "magnetic_order": "none", "covalent_groups_of_non_metals_per_formula_unit": {"C11H11ClN2O3": 1}, "dimensions_of_bonding": 0, "is_polar": false, "nearest_neighbours_Å": {"C–H": 1.08, "C–N": 1.3, "C–O": 1.33, "C–C": 1.39, "C–Cl": 1.79}, "neighbours": {"C1 and C5": "1 O at 1.35 to 1.36 Å and 2 C at 1.39 to 1.40 Å", "C2, C3 and C9": "1 H at 1.08 Å and 2 C at 1.39 to 1.40 Å (C–C–C 118 to 120°)", "C4": "3 C (1 at 1.39, 1 at 1.40 and 1 at 1.46 Å)", "C6": "2 N at 1.31 and 1.38 Å and 1 C at 1.46 Å", "C7": "2 H at 1.09 Å (109° apart), 1 C at 1.48 Å and 1 Cl at 1.79 Å (C–C–Cl 112°)", "C8": "1 N at 1.30 Å, 1 O at 1.33 Å and 1 C at 1.48 Å", "C10 and C11": "3 H at 1.09 Å and 1 O at 1.43 Å", "H1, H2, H3, H4, H5, H6, H7, H8, H9, H10 and H11": "1 C at 1.08 to 1.09 Å", "O1 and O2": "2 C at 1.35 to 1.43 Å (117° apart)", "O3": "1 C at 1.33 Å and 1 N at 1.40 Å (C–O–N 106°)", "N1": "2 C at 1.30 and 1.38 Å (102° apart)", "N2": "1 C at 1.31 Å and 1 O at 1.40 Å (C–N–O 104°)", "Cl": "1 C at 1.79 Å"}, "lowest_mixture_of_other_formulas": [{"formula": "C", "share_of_atoms": 0.375}, {"formula": "(NH4)2CO3·H2O", "space_group": "Pnma", "share_of_atoms": 0.304, "formation_energy_eV_per_atom": -0.855, "structure_is_from": "OQMD"}, {"formula": "NH4Cl", "space_group": "P-43m", "share_of_atoms": 0.214, "formation_energy_eV_per_atom": -0.706, "structure_is_from": "the Materials Project"}, {"formula": "H2O", "space_group": "R-3", "share_of_atoms": 0.107, "formation_energy_eV_per_atom": -1.067, "structure_is_from": "the Materials Project"}], "energy_above_that_mixture_meV_per_atom": 345}, "measured": ["Measured at an unlisted temperature: a = 7.861 Å, b = 8.502 Å, c = 9.537 Å, α = 80.72°, β = 73.90° and γ = 70.09° (Wang et al., Acta Crystallographica E, 2007; COD 2216012). The relaxed volume is 8.0% smaller. In the measured cell, the relaxed fractional coordinates put every atom but H within 0.11 Å of its measured place, and every H within 0.27 Å. A measured place of H is often rough, above all where it was found with X-rays, which hardly see H and put it too near the atom that it is bonded to."], "notes_on_the_results": {"notes": ["DFT reaches this structure both by itself and after a learned potential has taken the relaxation's first steps. No distortion of lower symmetry was looked for, except any that an order of spins or orbitals brings, so the crystal may be unstable against one.", "Its volume ends 8% smaller and its cell's a ends 6% shorter than in the measured structure from which it began. The calculation leaves out thermal and zero-point expansion.", "The strongest bonds, judged by their lengths, form separate C₁₁H₁₁O₃N₂Cl groups, and the shortest contact between those is H–H at 2.27 Å. Between atoms other than H it is C–O at 3.08 Å.", "No moments survive from a start with parallel spins.", "The band gap is indirect, from a point near k = (−0.07, 0.33, 0.11) to the zone-boundary point k = (0.5, 0.5, 0.5). The least direct gap lies at the zone-boundary point k = (0.5, 0, 0). Here k is in the reciprocal axes of the conventional cell."]}, "run_times": {"relaxation_and_ground_state": ["The learned potential PET-MAD, first guess at the structure, which DFT may not use (56 atoms): 45 s on 4 vCPUs (AMD EPYC).", "r²SCAN+rVV10 single point, 2 runs (56 atoms, 18 k-points, spin-polarised): 12 s each on 16 vCPUs (AMD EPYC).", "r²SCAN+rVV10 relaxation, 5 runs (56 atoms): from 12 s (3×3×3 k-mesh, 2 steps) to 41 s (18 k-points, 16 steps) on 16 vCPUs (AMD EPYC), summing to 2.0 min.", "r²SCAN+rVV10 single point with band energies, 2 runs (56 atoms, 3×3×3 k-mesh): 24 s (bands at 74 k-points) and 34 s (bands at 108 k-points) on 16 vCPUs (AMD EPYC).", "Together these used 57 vCPU-minutes."]}}